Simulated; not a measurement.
{"material": "Si/Si₀.₅₃₁₂₅Ge₀.₄₆₈₇₅ on Si₀.₂₈₁₂₅Ge₀.₇₁₈₇₅(001)", "family": "junctions of silicon, germanium and tin", "design": {"substrate": "Si0.28125Ge0.71875", "face": "001", "first": "Si", "second": "Si0.53125Ge0.46875"}, "junction": "Si/Si₀.₅₃₁₂₅Ge₀.₄₆₈₇₅ on Si₀.₂₈₁₂₅Ge₀.₇₁₈₇₅(001)", "substrate": "Si0.28125Ge0.71875", "face": "001", "method": "VASP. Each layer is strained to the substrate's lattice and relaxed in r²SCAN+rVV10. Its band edges are HSE06's, plus the shift that spin–orbit coupling gives the valence edge in r²SCAN. A superlattice of the two, relaxed in r²SCAN, lines them up. An alloy's conduction edge is the centre of its lowest unfolded valley. Its valence edge comes from the centre of its cell's three top levels, split again by the standard three-band formula, with its parents' calculated splitting under this strain and the cell's own strength of spin–orbit coupling.", "check_against_measurements": {"summary": "Against 19 measured junctions on (001), the barrier for holes missed by 0.10 eV on average, which passed narrowly. Most were measured by only one laboratory each, 17 have pure silicon as one side, and only three differ in tin, by up to 10%. The four barriers for electrons all join silicon to alloys with at most 35% germanium, so those in germanium-rich or tin alloys are unchecked, as are junctions of germanium with its tin alloys, the (110) face and the gaps.", "properties": {"barrier for holes": {"bar": "met", "least_change_taken_as_resolved": "0.2 eV"}, "barrier for electrons": {"bar": "missed, with only four measured junctions against the six needed, though those were 0.05 eV off on average", "least_change_taken_as_resolved": "0.2 eV"}}}, "limits": "The atoms are at rest and the interfaces abrupt. Each layer is taken as coherent and uniform, whether or not it could be grown so. This method's gaps are mostly too small, by up to about 0.3 eV in cubic III–V compounds, 0.5 in cubic II–VI ones and 0.9 in ZnO, so it can close a narrow gap that is really open. Against the centre of the top levels in cells of 256 atoms, in r²SCAN without spin–orbit coupling, an alloy's valence edge was mostly within 0.04 eV, but up to 0.12 too low in alloys of very unlike anions, whose highest, partly localised level lay up to 0.18 above it. The small cell also mixes the valleys, so the conduction edge can lie 0.3 eV above the cell's lowest level, and is then uncertain by about 0.1.", "definition": "A barrier is the step in energy that a carrier meets in passing from the first layer into the second, as the mean of the superlattice's two interfaces. For electrons it is the second layer's conduction edge less the first's, and for holes the first layer's valence edge less the second's.", "barriers_eV": {"HSE06": {"electrons": 0.407, "holes": -0.198}, "HSE06 with spin–orbit coupling": {"electrons": 0.407, "holes": -0.226}}, "alignment_as_calculated": "of type II, with electrons in the first layer and holes in the second, whose edges lie 0.42 eV apart", "first_layer": {"material": "Si", "cell": "four atoms", "unstrained_a_by_Vegards_law_A": 5.432, "mean_strain_in_plane_percent": 2.89, "strain_along_growth_axis_percent": -2.22, "mean_tensile_stress_in_plane_GPa": 4.9, "mean_bond_lengths_A": {"Si–Si": 2.381}, "band_gap_eV": {"HSE06": 0.649, "HSE06 with spin–orbit coupling": 0.648}, "HSE06_valleys_above_conduction_edge_eV": {"Δ": [0.47, 0.47, 0.0], "X": [0.61, 0.61, 0.19], "L": [1.13, 1.13, 1.13, 1.13], "Γ": [2.3]}, "r2SCAN_splitting_of_top_two_valence_bands_eV": 0.341, "structure_before_relaxing": {"cell_A": [[3.952, 0.0, 0.0], [0.0, 3.952, 0.0], [0.0, 0.0, 5.288]], "symbols": ["Si", "Si", "Si", "Si"], "positions_A": [[0.0, 0.0, 0.661], [1.976, 0.0, 1.983], [1.976, 1.976, 3.305], [0.0, 1.976, 4.627]]}, "structure_after_relaxing": {"cell_A": [[3.952, 0.0, 0.0], [0.0, 3.952, 0.0], [0.0, 0.0, 5.312]], "symbols": ["Si", "Si", "Si", "Si"], "positions_A": [[-0.0, 0.0, 0.664], [1.976, -0.0, 1.992], [1.976, 1.976, 3.32], [0.0, 1.976, 4.648]]}}, "second_layer": {"material": "Si0.53125Ge0.46875", "cell": "one special quasirandom structure of 32 atoms", "unstrained_a_by_Vegards_law_A": 5.534, "mean_strain_in_plane_percent": 0.99, "strain_along_growth_axis_percent": -0.96, "mean_tensile_stress_in_plane_GPa": 1.8, "mean_bond_lengths_A": {"Ge–Ge": 2.447, "Si–Ge": 2.407, "Si–Si": 2.368}, "band_gap_eV": {"HSE06": 0.858, "HSE06 with spin–orbit coupling": 0.83}, "HSE06_valleys_above_conduction_edge_eV": {"Δ": [0.21, 0.21, 0.0], "X": [0.32, 0.33, 0.14], "L": [0.51, 0.54, 0.54, 0.53], "Γ": [1.52]}, "splitting_of_top_two_valence_bands_from_its_parents_under_this_strain_eV": 0.102, "small_cells_own_highest_level_above_the_valence_edge_eV": -0.003, "structure_before_relaxing": {"cell_A": [[7.904, 0.0, 0.0], [0.0, 7.904, 0.0], [0.0, 0.0, 10.966]], "symbols": ["Ge", "Si", "Si", "Ge", "Ge", "Si", "Ge", "Si", "Ge", "Si", "Si", "Si", "Si", "Si", "Ge", "Ge", "Si", "Ge", "Si", "Si", "Si", "Ge", "Ge", "Ge", "Si", "Ge", "Si", "Ge", "Si", "Ge", "Ge", "Si"], "positions_A": [[0.0, 0.0, 0.685], [1.976, 0.0, 2.056], [1.976, 1.976, 3.427], [0.0, 1.976, 4.797], [0.0, 0.0, 6.168], [1.976, 0.0, 7.539], [1.976, 1.976, 8.91], [0.0, 1.976, 10.28], [0.0, 3.952, 0.685], [1.976, 3.952, 2.056], [1.976, 5.928, 3.427], [0.0, 5.928, 4.797], [0.0, 3.952, 6.168], [1.976, 3.952, 7.539], [1.976, 5.928, 8.91], [0.0, 5.928, 10.28], [3.952, 0.0, 0.685], [5.928, 0.0, 2.056], [5.928, 1.976, 3.427], [3.952, 1.976, 4.797], [3.952, 0.0, 6.168], [5.928, 0.0, 7.539], [5.928, 1.976, 8.91], [3.952, 1.976, 10.28], [3.952, 3.952, 0.685], [5.928, 3.952, 2.056], [5.928, 5.928, 3.427], [3.952, 5.928, 4.797], [3.952, 3.952, 6.168], [5.928, 3.952, 7.539], [5.928, 5.928, 8.91], [3.952, 5.928, 10.28]]}, "structure_after_relaxing": {"cell_A": [[7.904, 0.0, 0.0], [0.0, 7.904, 0.0], [0.0, 0.0, 10.962]], "symbols": ["Ge", "Si", "Si", "Ge", "Ge", "Si", "Ge", "Si", "Ge", "Si", "Si", "Si", "Si", "Si", "Ge", "Ge", "Si", "Ge", "Si", "Si", "Si", "Ge", "Ge", "Ge", "Si", "Ge", "Si", "Ge", "Si", "Ge", "Ge", "Si"], "positions_A": [[0.031, 0.03, 0.708], [2.002, -0.001, 2.087], [2.017, 1.979, 3.405], [0.015, 2.002, 4.762], [0.03, -0.03, 6.142], [2.004, 0.001, 7.508], [1.956, 1.98, 8.871], [0.016, 1.976, 10.277], [0.031, 3.922, 0.708], [2.006, 3.952, 2.082], [1.96, 5.924, 3.406], [0.014, 5.902, 4.762], [0.029, 3.98, 6.141], [1.98, 3.952, 7.487], [2.019, 5.925, 8.871], [0.017, 5.929, 10.276], [3.922, -0.028, 0.71], [5.901, -0.001, 2.089], [5.89, 1.979, 3.457], [3.938, 1.977, 4.795], [3.923, 0.029, 6.144], [5.898, 0.001, 7.511], [5.946, 1.981, 8.931], [3.934, 1.98, 10.325], [3.922, 3.98, 0.709], [5.897, 3.952, 2.083], [5.944, 5.923, 3.457], [3.937, 5.927, 4.797], [3.923, 3.924, 6.144], [5.924, 3.952, 7.49], [5.887, 5.924, 8.931], [3.935, 5.924, 10.325]]}}, "superlattice_before_relaxing": {"cell_A": [[7.904, 0.0, 0.0], [0.0, 7.904, 0.0], [0.0, 0.0, 32.378]], "symbols": ["Si", "Si", "Si", "Si", "Si", "Si", "Si", "Si", "Si", "Si", "Si", "Si", "Si", "Si", "Si", "Si", "Si", "Si", "Si", "Si", "Si", "Si", "Si", "Si", "Si", "Si", "Si", "Si", "Si", "Si", "Si", "Si", "Si", "Si", "Si", "Si", "Si", "Si", "Si", "Si", "Si", "Si", "Si", "Si", "Si", "Si", "Si", "Si", "Ge", "Si", "Si", "Ge", "Ge", "Si", "Ge", "Si", "Ge", "Si", "Si", "Si", "Si", "Si", "Ge", "Ge", "Si", "Ge", "Si", "Si", "Si", "Ge", "Ge", "Ge", "Si", "Ge", "Si", "Ge", "Si", "Ge", "Ge", "Si", "Ge", "Si", "Si", "Ge", "Ge", "Si", "Si", "Si", "Si", "Ge", "Si", "Si", "Si", "Ge", "Si", "Ge"], "positions_A": [[0.0, 0.0, 0.664], [1.976, 0.0, 1.992], [1.976, 1.976, 3.32], [0.0, 1.976, 4.648], [0.0, 0.0, 5.976], [1.976, 0.0, 7.304], [1.976, 1.976, 8.631], [0.0, 1.976, 9.959], [0.0, 0.0, 11.287], [1.976, 0.0, 12.615], [1.976, 1.976, 13.943], [0.0, 1.976, 15.271], [0.0, 3.952, 0.664], [1.976, 3.952, 1.992], [1.976, 5.928, 3.32], [0.0, 5.928, 4.648], [0.0, 3.952, 5.976], [1.976, 3.952, 7.304], [1.976, 5.928, 8.631], [0.0, 5.928, 9.959], [0.0, 3.952, 11.287], [1.976, 3.952, 12.615], [1.976, 5.928, 13.943], [0.0, 5.928, 15.271], [3.952, 0.0, 0.664], [5.928, 0.0, 1.992], [5.928, 1.976, 3.32], [3.952, 1.976, 4.648], [3.952, 0.0, 5.976], [5.928, 0.0, 7.304], [5.928, 1.976, 8.631], [3.952, 1.976, 9.959], [3.952, 0.0, 11.287], [5.928, 0.0, 12.615], [5.928, 1.976, 13.943], [3.952, 1.976, 15.271], [3.952, 3.952, 0.664], [5.928, 3.952, 1.992], [5.928, 5.928, 3.32], [3.952, 5.928, 4.648], [3.952, 3.952, 5.976], [5.928, 3.952, 7.304], [5.928, 5.928, 8.631], [3.952, 5.928, 9.959], [3.952, 3.952, 11.287], [5.928, 3.952, 12.615], [5.928, 5.928, 13.943], [3.952, 5.928, 15.271], [0.031, 0.03, 16.643], [2.002, 7.903, 18.022], [2.017, 1.979, 19.34], [0.015, 2.002, 20.697], [0.03, 7.874, 22.077], [2.004, 0.001, 23.443], [1.956, 1.98, 24.806], [0.016, 1.976, 26.212], [0.031, 3.922, 16.643], [2.006, 3.952, 18.017], [1.96, 5.924, 19.341], [0.014, 5.902, 20.697], [0.029, 3.98, 22.076], [1.98, 3.952, 23.422], [2.019, 5.925, 24.806], [0.017, 5.929, 26.211], [3.922, 7.876, 16.644], [5.901, 7.903, 18.024], [5.89, 1.979, 19.392], [3.938, 1.977, 20.73], [3.923, 0.029, 22.079], [5.898, 0.001, 23.446], [5.946, 1.981, 24.865], [3.934, 1.98, 26.26], [3.922, 3.98, 16.643], [5.897, 3.952, 18.018], [5.944, 5.923, 19.392], [3.937, 5.927, 20.732], [3.923, 3.924, 22.079], [5.924, 3.952, 23.425], [5.887, 5.924, 24.866], [3.935, 5.924, 26.26], [0.031, 0.03, 27.605], [2.002, 7.903, 28.984], [2.017, 1.979, 30.302], [0.015, 2.002, 31.659], [0.031, 3.922, 27.605], [2.006, 3.952, 28.979], [1.96, 5.924, 30.302], [0.014, 5.902, 31.659], [3.922, 7.876, 27.606], [5.901, 7.903, 28.986], [5.89, 1.979, 30.354], [3.938, 1.977, 31.692], [3.922, 3.98, 27.605], [5.897, 3.952, 28.98], [5.944, 5.923, 30.354], [3.937, 5.927, 31.694]]}, "superlattice_after_relaxing": {"cell_A": [[7.904, 0.0, 0.0], [0.0, 7.904, 0.0], [0.0, 0.0, 32.378]], "symbols": ["Si", "Si", "Si", "Si", "Si", "Si", "Si", "Si", "Si", "Si", "Si", "Si", "Si", "Si", "Si", "Si", "Si", "Si", "Si", "Si", "Si", "Si", "Si", "Si", "Si", "Si", "Si", "Si", "Si", "Si", "Si", "Si", "Si", "Si", "Si", "Si", "Si", "Si", "Si", "Si", "Si", "Si", "Si", "Si", "Si", "Si", "Si", "Si", "Ge", "Si", "Si", "Ge", "Ge", "Si", "Ge", "Si", "Ge", "Si", "Si", "Si", "Si", "Si", "Ge", "Ge", "Si", "Ge", "Si", "Si", "Si", "Ge", "Ge", "Ge", "Si", "Ge", "Si", "Ge", "Si", "Ge", "Ge", "Si", "Ge", "Si", "Si", "Ge", "Ge", "Si", "Si", "Si", "Si", "Ge", "Si", "Si", "Si", "Ge", "Si", "Ge"], "positions_A": [[0.005, -0.022, 0.659], [1.974, 0.0, 1.995], [1.969, 1.976, 3.323], [-0.001, 1.976, 4.654], [-0.0, -0.002, 5.978], [1.976, -0.0, 7.306], [1.975, 1.976, 8.635], [-0.002, 1.976, 9.966], [-0.003, 0.0, 11.296], [1.98, -0.0, 12.614], [1.985, 1.974, 13.941], [0.006, 1.975, 15.25], [0.005, 3.975, 0.658], [1.974, 3.952, 1.995], [1.979, 5.928, 3.323], [-0.001, 5.928, 4.646], [-0.0, 3.953, 5.978], [1.976, 3.952, 7.306], [1.975, 5.928, 8.635], [-0.002, 5.927, 9.966], [-0.003, 3.951, 11.298], [1.981, 3.952, 12.616], [1.981, 5.929, 13.942], [0.006, 5.928, 15.259], [3.948, 0.023, 0.673], [5.932, 0.0, 1.987], [5.935, 1.976, 3.317], [3.953, 1.976, 4.643], [3.953, 0.002, 5.977], [5.929, -0.0, 7.306], [5.929, 1.976, 8.633], [3.953, 1.976, 9.96], [3.954, -0.001, 11.286], [5.923, -0.0, 12.625], [5.917, 1.974, 13.957], [3.944, 1.973, 15.3], [3.948, 3.93, 0.672], [5.932, 3.952, 1.986], [5.926, 5.928, 3.317], [3.954, 5.928, 4.651], [3.953, 3.95, 5.976], [5.929, 3.952, 7.305], [5.929, 5.928, 8.633], [3.953, 5.928, 9.96], [3.954, 3.952, 11.287], [5.922, 3.952, 12.627], [5.921, 5.929, 13.957], [3.944, 5.93, 15.291], [0.025, 0.005, 16.627], [2.002, 7.903, 18.005], [2.013, 1.98, 19.324], [0.017, 2.003, 20.691], [0.031, 7.872, 22.07], [2.005, 0.001, 23.439], [1.956, 1.981, 24.803], [0.018, 1.977, 26.212], [0.025, 3.946, 16.625], [2.008, 3.951, 17.995], [1.966, 5.922, 19.324], [0.017, 5.901, 20.683], [0.031, 3.982, 22.069], [1.98, 3.953, 23.416], [2.02, 5.924, 24.803], [0.019, 5.928, 26.211], [3.928, 7.898, 16.631], [5.901, 7.903, 18.02], [5.894, 1.98, 19.385], [3.936, 1.977, 20.717], [3.921, 0.031, 22.072], [5.897, 0.001, 23.443], [5.946, 1.982, 24.866], [3.932, 1.983, 26.264], [3.928, 3.957, 16.618], [5.895, 3.951, 18.009], [5.939, 5.922, 19.385], [3.935, 5.927, 20.727], [3.922, 3.922, 22.071], [5.924, 3.953, 23.418], [5.885, 5.923, 24.865], [3.932, 5.922, 26.263], [0.034, 0.032, 27.607], [2.004, 7.904, 28.992], [2.017, 1.975, 30.319], [0.009, 1.975, 31.674], [0.034, 3.921, 27.609], [2.002, 3.953, 28.997], [1.956, 5.929, 30.32], [0.008, 5.93, 31.685], [3.919, 7.875, 27.607], [5.9, 7.904, 28.983], [5.891, 1.975, 30.355], [3.946, 1.976, 31.703], [3.919, 3.982, 27.618], [5.902, 3.953, 28.987], [5.95, 5.929, 30.356], [3.946, 5.929, 31.694]]}, "run_times": ["r²SCAN+rVV10 relaxation of a strained layer in VASP, 2 runs (4 to 32 atoms): 79 to 2,037 s each on 16 vCPUs (AMD EPYC, Intel Xeon).", "r²SCAN and HSE06 levels of a strained layer in VASP, 2 runs (4 to 32 atoms): 32 to 1,547 s each on 16 vCPUs (AMD EPYC).", "r²SCAN levels of a strained layer, without and with spin–orbit coupling, in VASP, 2 runs (4 to 32 atoms): 24 to 640 s each on 16 vCPUs (AMD EPYC).", "r²SCAN relaxation of the superlattice in VASP (96 atoms): 318 s on 60 vCPUs (AMD EPYC)."]}